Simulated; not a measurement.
{"formula": "Cu9ZnAl2", "space_group": "P4/mmm", "property": "relaxed structure and formation energy", "method": {"name": "r²SCAN", "program": "dft", "known_error": "On alloys and other crystals with few anions or none in our tests, it missed measured formation enthalpies by 0.05 eV per atom and volumes by 1.5% on average. Its competing phases and elements may have used any of our builds. Put on one zero, their energies agreed within 0.13 meV per atom in nine of ten, but about one magnetic run in fifty ended in another state."}, "notes": ["A learned potential took the relaxation's first steps, and DFT finished it. No distortion of lower symmetry was looked for, except any that an order of spins or orbitals brings, so the crystal may be unstable against one.", "The hull is built from a list of measured and predicted phases of these elements, in the same method. Most of those were relaxed by a learned potential and then loosely by DFT, which in a few left the potential's cell as it was.", "In our tests the cohesive energies of 22 transition metals missed by 0.4 eV per atom on average, and a compound carries its elements' errors in proportion.", "The states at the Fermi level are averaged over about 0.1 eV.", "A label such as Cu1 counts that element's sites, in the structure's order.", "The formation energy is relative to fcc Cu, hcp Zn and fcc Al.", "Our list of phases has no other structure of this formula, so none was compared."], "values": {"formation_energy_eV_per_atom": -0.151, "energy_above_hull_meV_per_atom": 7, "cohesive_energy_eV_per_atom": 3.79, "band_gap_eV": 0.0, "states_at_fermi_level_per_eV_per_atom": 0.31, "unenhanced_sommerfeld_coefficient_mJ_per_K2_per_mol_of_atoms": 0.73, "density_g_per_cm3": 7.96, "volume_Å3_per_atom": 12.02, "magnetic_order": "none", "dimensions_of_bonding": 3, "is_polar": false, "nearest_neighbours_Å": {"Cu–Al": 2.57, "Cu–Cu": 2.57, "Cu–Zn": 2.57}, "neighbours": {"Cu1": "4 Zn at 2.57 Å and 8 Cu at 2.57 Å [cuboctahedron]", "Cu2": "8 Cu (4 at 2.57 and 4 at 2.58 Å) and 4 Al at 2.58 Å [cuboctahedron]", "Cu3": "4 Al at 2.57 Å and 8 Cu (4 at 2.57 and 4 at 2.58 Å) [cuboctahedron]", "Cu4": "8 Cu at 2.57 Å, 2 Al at 2.57 Å and 2 Zn at 2.57 Å [cuboctahedron]", "Zn": "12 Cu at 2.57 Å [cuboctahedron]", "Al": "12 Cu (8 at 2.57 and 4 at 2.58 Å) [cuboctahedron]"}, "shortest_distances_of_other_pairs_Å": {"Zn–Zn": 3.63, "Al–Al": 3.63, "Zn–Al": 3.64}, "lowest_mixture_of_other_formulas": [{"formula": "Cu10Al3", "space_group": "P6_3/m", "share_of_atoms": 0.722, "formation_energy_eV_per_atom": -0.188, "structure_is_by_analogy": true}, {"formula": "Cu3Zn", "space_group": "Pm-3m", "share_of_atoms": 0.24, "formation_energy_eV_per_atom": -0.076, "structure_is_by_analogy": true}, {"formula": "Cu5Zn8", "space_group": "I-43m", "share_of_atoms": 0.038, "formation_energy_eV_per_atom": -0.126, "structure_is_from": "the Materials Project"}], "energy_above_that_mixture_meV_per_atom": 7}, "structure": {"cell": {"a": 3.631, "c": 10.941}, "sites": [["Cu", "1a", 0, 0, 0], ["Cu", "2e", 0, 0.5, 0.5], ["Cu", "2g", 0, 0, 0.3325], ["Cu", "4i", 0, 0.5, 0.1662], ["Zn", "1c", 0.5, 0.5, 0], ["Al", "2h", 0.5, 0.5, 0.3324]], "relaxed_in": "r²SCAN", "before_relaxation": {"source": "a calculated one from the Alexandria database", "space_group": "P4/mmm", "cell": {"a": 3.657, "c": 11.203}, "sites": [["Cu", "1a", 0, 0, 0], ["Cu", "2e", 0, 0.5, 0.5], ["Cu", "2g", 0, 0, 0.3347], ["Cu", "4i", 0, 0.5, 0.1681], ["Zn", "1c", 0.5, 0.5, 0], ["Al", "2h", 0.5, 0.5, 0.3337]]}}, "notes_on_the_results": {"notes": ["The relaxed crystal is itself among the listed phases, one from Alexandria.", "No lower state came from starting with parallel spins."]}, "run_times": {"relaxation_and_ground_state": ["The learned potential PET-MAD, first guess at the structure, which DFT may not use (12 atoms): 12 s on 4 vCPUs (AMD EPYC).", "r²SCAN single point, 5 runs (12 atoms): from 11 s (256 k-points, light settings) to 20 s (588 k-points) on 4 vCPUs (AMD EPYC), summing to 77 s.", "r²SCAN relaxation, 2 runs (12 atoms): 9 s (256 k-points, 7 steps) and 13 s (588 k-points, 6 steps) on 16 vCPUs (AMD EPYC).", "r²SCAN single point with band energies (12 atoms, 324 k-points, bands at 156 k-points): 6 s on 16 vCPUs (AMD EPYC).", "Together these used 13 vCPU-minutes."]}}